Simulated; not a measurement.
{"formula": "CuMgF4", "space_group": "I4/mcm", "property": "band gap and magnetic moments under pressure", "method": {"name": "r²SCAN, from cells of slightly less and more volume with the shape and atoms relaxed, at 0 K", "program": "dft", "known_error": "In our tests of r²SCAN on nine mostly stiff crystals without moments, the gap's dE/d ln V was on average 1.0 eV from the measured one and its dE/dP 7 meV per GPa, though a soft crystal's error per GPa can be many times that, and those tests say nothing of a magnet's slopes."}, "notes": ["The remaining notes are on the crystal's structure and ground state.", "r²SCAN can choose the wrong magnetic order, or give one to a crystal that really has none."], "caution": "Some of these results are doubtful; see the notes after them.", "values": {"gap_slope_with_pressure_meV_per_GPa": 0.4, "gap_slope_with_log_volume_eV": -0.05, "least_direct_gap_slope_with_log_volume_eV": -0.03, "log_moment_slope_with_log_volume": 0.05, "hydrostatic_bulk_modulus_GPa": 111}, "structure": {"cell": {"a": 5.015, "c": 9.913}, "sites": [["Cu", "4d", 0, 0.5, 0], ["Mg", "4a", 0, 0, 0.25], ["F", "16l", 0.1908, 0.6908, 0.1343]], "relaxed_in": "r²SCAN", "starting_structure": "a calculated one from the Materials Project"}, "ground_state": {"method": "r²SCAN", "program": "dft", "energy_above_hull_meV_per_atom": 77, "band_gap_eV": 2.1, "magnetic_order": "antiferromagnetic"}, "notes_on_the_results": {"notes": ["With 2% less and more volume (steps of 0.02 in ln V), and the shape and atoms relaxed, in the same magnetic order, the pressure changes by +2.32 and −2.10 GPa, which is a bulk modulus of 111 GPa. Each 1% of volume changes a by 0.38% and c by 0.25%.", "The r²SCAN gap changes by +2 meV when squeezed and by 0 meV when stretched, so dE/d ln V is −0.05 eV and dE/dP is 0.4 meV per GPa. The two sides differ, so that slope is rough.", "The least direct gap changes by +1 meV when squeezed and by 0 meV when stretched, so its dE/d ln V is −0.03 eV and its dE/dP is 0.3 meV per GPa.", "The integral of the spin density's size, which is 0.18 μB per atom, changes by −0.09% when squeezed and by +0.09% when stretched, so d ln m/d ln V is 0.05.", "A small strain leads to a lower energy, so the structure may be unstable, and these results are for it with its symmetry kept.", "A slope of under 1 eV in the volume is within the method's error, so even its sign is unsure.", "The remaining notes are on the crystal's structure and ground state.", "Without a U, the gap in r²SCAN of a compound with moments on an open d shell can be several times too narrow."]}, "run_times": {"this_property": ["r²SCAN relaxation in a fixed cell, 5 runs (24 atoms, 144 k-points, spin-polarised): from 10 s (1 step) to 18 s (3 steps) on 16 vCPUs (AMD EPYC), summing to 73 s.", "r²SCAN single point with band energies, 3 runs (24 atoms, 144 k-points, bands at 17 k-points, spin-polarised): 10 to 15 s each on 16 vCPUs (AMD EPYC), summing to 36 s.", "Together these used 29 vCPU-minutes."]}}